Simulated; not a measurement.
{"material": "amorphous SiO₂/largely crystalline HfO₂ with an oxide layer of 75% Tb and 25% P", "family": "dipole layers between amorphous silica and largely crystalline hafnia", "design": {"dopant": "Tb", "codopant": "P", "share": 25}, "added_cations_1e14_per_cm2": {"P": 1.81, "Tb": 5.44}, "method": "Learned potentials made this structure. NEP89 quenched the two films, and PET-MAD relaxed them, and then, with every mass set to 25 u, melted the middle of the stack at 5000 K, held it at 3200 K for 4.5 ps, cooled it to 1400 K in 9 ps and then to 100 K, and relaxed it. r²SCAN in our DFT code at 500 eV (PAW, Γ point, dipole correction) then relaxed it for up to 12 steps, towards 0.12 eV/Å. Atoms tagged 0 stayed where the potentials put them, and those tagged 2 moved as one body. The undoped stacks' and crystalline oxides' values were calculated beforehand in our DFT code, with the same PAW files. A threshold shift is the vacuum step of a blank, which is the same stack with a layer of HfO₂, less this stack's. The learned potential is poor for open 4f shells, so it melted Y in place of Tb, and only the DFT relaxation tells the two apart. There Tb is trivalent, with its 4f electrons held in the core, so their levels are left out of the gap. In trials with P alone, no chain of bonds joined the silica to the hafnia in 3 of 16 cells. The shift of such a cell is that of two separate faces with the oxide between them, and not of a bonded gate stack.", "check_against_measurements": "This method missed its check: for six elements, differences between mean shifts were 0.32 V off, where 0.25 was allowed and predicting no change gives 0.44. That supports a large change's direction, and not its size. The other quantities are unchecked. No measured shift was compared for P. No measured shift was compared for Tb.", "limits": "There is no silicon channel, gate metal or fixed charge, and the layer was put at the interface by hand. The potentials have no explicit long-range electrostatics. PET-MAD's energies favour large dipoles more than r²SCAN's do, so it probably exaggerates differences between layers. The slab's free faces can set its gap. The melt's height is fixed by an assumed volume for each oxide, which the added thickness mostly repeats.", "note": "This is one small glass. Its step scatters from glass to glass by 0.6 to 1.2 V, depending on the layer, so only the mean of many is a prediction. A state's shares are as our DFT code divides it among the atoms, and another division would give other shares.", "caution": "Some of these results are doubtful; see the notes after them.", "zero_of_the_shifts": "The blank only adds HfO₂ to HfO₂, which should shift nothing, yet its vacuum step lies 0.26 ± 0.05 V from that of the stack with no layer, for an unknown cause. So the zero of these shifts is unsure by about that much, and those from the blank were mostly more negative than the measured ones.", "threshold_shift_of_all_cells_V": {"mean": -0.314, "standard_error": 0.079, "cells": 126, "mean_from_the_stack_with_no_layer": -0.048}, "left_out_of_the_mean_because": "the gap was under 0.2 eV", "r2SCAN": {"vacuum_step_hafnia_less_silica_eV": -3.538, "slab_gap_eV": 0.137, "highest_filled_state_shares": {"O": 0.94, "Si": 0.06, "Hf": 0.0, "Tb": 0.0, "P": 0.0}, "lowest_empty_state_shares": {"O": 0.4, "Si": 0.0, "Hf": 0.6, "Tb": 0.0, "P": 0.0}, "threshold_shift_V": 2.522, "largest_force_left_eV_per_angstrom": 0.111, "dopants": {"P": {"effective_coordination_number": 3.95, "oxygen_bond_angstrom": 1.539, "share_of_its_oxygens_on_Si": 0.25, "share_of_its_oxygens_on_Hf": 0.5}, "Tb": {"effective_coordination_number": 5.37, "oxygen_bond_angstrom": 2.268, "share_of_its_oxygens_on_Si": 0.33, "share_of_its_oxygens_on_Hf": 0.63}}, "Si_O_Si_bridges": 42, "oxygens_on_one_Si": 12, "O_O_bonds": 0}, "structure_from_the_learned_potentials": {"cell_angstrom": [10.5, 10.5, 30.0], "elements": "O Si O O O Si Si Si Si O O Si O O O O Si O O O O O O Si O Si O O O O O Si O O O O Si O O Si O O Si O Si Si O O O Si Si Si Si O Si Si O Si O O O Si Si O O O O O O O O O O Hf O O O Hf Hf Hf O O O Hf O O O O Hf Hf Hf Hf O Hf Hf O O O O O Hf Hf O O O Hf Hf Hf O O O O O O O Hf O O O O O O O Hf O O Hf Hf Hf O O Hf O O O O Hf O O O O O O Hf O O O Tb O O O O O O P O O Tb O P Tb Tb O O Tb Tb", "tags": "1001110111111100000110001101011101111010101110000101000111010000011100012222111221212111111121221122212122212222111211122112121221112211221122121111111111111111111111", "positions_angstrom": [[4.726, 0.407, 13.191], [4.524, 10.298, 6.019], [1.972, 4.996, 6.565], [3.418, 10.44, 10.081], [9.524, 6.367, 10.382], [4.66, 5.722, 12.037], [3.104, 3.962, 7.135], [0.764, 8.434, 12.197], [5.721, 7.403, 9.891], [0.906, 8.187, 10.619], [6.917, 1.759, 18.814], [0.835, 0.548, 13.353], [4.187, 2.721, 14.699], [7.601, 4.588, 11.076], [4.598, 0.019, 7.657], [3.506, 0.895, 5.356], [0.924, 6.164, 7.03], [7.426, 4.479, 6.412], [9.435, 8.549, 8.729], [1.099, 7.206, 13.167], [7.966, 0.11, 12.721], [1.912, 10.171, 6.96], [0.801, 6.593, 8.599], [9.848, 1.529, 6.363], [9.913, 5.891, 15.188], [5.612, 7.288, 15.777], [3.828, 8.836, 5.795], [7.117, 2.995, 13.156], [4.62, 3.964, 6.468], [3.175, 5.694, 12.691], [4.83, 6.473, 8.933], [10.382, 7.477, 9.556], [3.237, 8.404, 8.313], [5.87, 5.303, 13.043], [5.373, 8.237, 17.066], [6.713, 10.22, 14.87], [3.686, 1.354, 14.081], [7.57, 10.186, 7.612], [7.259, 7.122, 15.538], [2.565, 8.672, 6.839], [10.364, 0.976, 12.096], [9.697, 3.078, 6.77], [7.212, 4.476, 12.634], [5.129, 7.151, 11.412], [5.19, 9.893, 14.423], [2.15, 1.126, 6.239], [9.974, 0.565, 7.676], [9.91, 5.659, 6.646], [6.497, 2.114, 6.999], [4.731, 4.912, 9.257], [7.138, 0.727, 6.429], [9.15, 10.436, 11.668], [8.919, 4.444, 7.118], [8.658, 4.427, 8.736], [4.135, 9.626, 8.942], [8.219, 5.507, 9.907], [5.562, 8.927, 9.482], [1.822, 5.808, 13.588], [6.092, 4.233, 8.614], [1.548, 9.662, 12.888], [2.488, 2.455, 7.134], [8.942, 10.105, 8.494], [6.124, 3.7, 7.071], [1.508, 7.546, 6.356], [8.492, 1.073, 5.584], [7.203, 6.766, 9.68], [8.832, 0.067, 10.095], [9.651, 8.898, 12.297], [3.309, 4.565, 8.6], [6.03, 0.002, 5.483], [0.724, 1.404, 5.506], [4.658, 4.613, 10.844], [3.596, 2.768, 22.826], [5.346, 3.885, 23.108], [0.099, 5.295, 22.626], [5.339, 5.256, 24.577], [3.602, 6.967, 18.858], [7.127, 0.419, 20.66], [7.133, 5.631, 20.518], [7.099, 1.302, 24.217], [7.097, 0.045, 22.635], [0.152, 1.619, 18.648], [1.845, 0.005, 24.589], [5.27, 3.036, 19.522], [7.093, 8.019, 22.818], [5.37, 6.661, 20.591], [1.9, 9.476, 20.891], [3.884, 0.109, 15.297], [3.425, 0.5, 17.274], [3.63, 0.272, 20.587], [0.114, 5.483, 20.484], [1.848, 2.86, 19.076], [3.584, 5.296, 22.626], [8.839, 6.432, 16.808], [8.85, 3.883, 23.11], [8.843, 5.258, 24.578], [3.761, 9.62, 18.891], [5.171, 4.214, 21.062], [8.851, 0.006, 24.587], [5.346, 0.006, 24.59], [5.344, 9.136, 23.118], [3.493, 5.612, 20.446], [3.593, 0.044, 22.634], [5.091, 8.269, 14.482], [0.098, 2.768, 22.828], [3.59, 6.547, 24.211], [1.847, 3.886, 23.114], [0.079, 0.432, 20.485], [0.098, 0.046, 22.63], [0.092, 8.02, 22.821], [5.35, 2.448, 24.637], [1.839, 7.699, 24.641], [8.86, 4.24, 20.871], [8.908, 6.759, 20.766], [5.455, 9.417, 20.822], [3.598, 1.299, 24.217], [8.568, 4.639, 17.267], [10.138, 6.926, 18.466], [1.71, 6.688, 20.532], [1.849, 2.448, 24.644], [5.344, 7.696, 24.639], [10.36, 9.545, 19.004], [6.8, 4.259, 19.115], [7.091, 6.549, 24.206], [3.638, 4.195, 18.835], [7.089, 5.294, 22.622], [5.251, 8.069, 19.054], [8.844, 9.136, 23.114], [0.098, 1.297, 24.218], [0.376, 4.249, 18.908], [1.866, 9.798, 17.15], [8.833, 8.202, 19.39], [7.1, 2.769, 22.824], [8.84, 7.698, 24.638], [8.706, 9.445, 20.997], [1.917, 4.154, 20.924], [1.842, 9.136, 23.114], [3.592, 8.019, 22.827], [5.415, 1.511, 20.91], [3.79, 1.63, 19.022], [1.843, 5.256, 24.588], [8.848, 2.449, 24.644], [8.832, 1.468, 20.596], [0.092, 6.55, 24.211], [5.595, 0.597, 17.135], [1.84, 1.48, 20.598], [4.944, 5.856, 15.917], [8.883, 3.185, 18.84], [2.112, 1.492, 13.685], [8.14, 1.011, 16.807], [9.273, 8.661, 16.346], [10.273, 0.386, 14.622], [2.17, 5.487, 15.1], [9.513, 3.363, 14.675], [6.97, 0.634, 17.72], [7.232, 7.123, 18.78], [8.518, 5.261, 13.335], [10.375, 0.008, 16.891], [2.432, 2.278, 17.082], [9.752, 4.751, 14.153], [3.553, 4.276, 16.082], [8.334, 8.764, 14.406], [7.299, 9.905, 18.661], [0.528, 4.764, 13.247], [1.819, 8.281, 18.958], [8.077, 1.614, 14.307]]}, "structure_after_r2SCAN": {"cell_angstrom": [10.5, 10.5, 30.0], "elements": "O Si O O O Si Si Si Si O O Si O O O O Si O O O O O O Si O Si O O O O O Si O O O O Si O O Si O O Si O Si Si O O O Si Si Si Si O Si Si O Si O O O Si Si O O O O O O O O O O Hf O O O Hf Hf Hf O O O Hf O O O O Hf Hf Hf Hf O Hf Hf O O O O O Hf Hf O O O Hf Hf Hf O O O O O O O Hf O O O O O O O Hf O O Hf Hf Hf O O Hf O O O O Hf O O O O O O Hf O O O Tb O O O O O O P O O Tb O P Tb Tb O O Tb Tb", "tags": "1001110111111100000110001101011101111010101110000101000111010000011100012222111221212111111121221122212122212222111211122112121221112211221122121111111111111111111111", "positions_angstrom": [[4.939, 0.72, 13.1], [4.524, 10.298, 6.019], [1.972, 4.996, 6.565], [3.477, 10.333, 10.148], [9.554, 6.416, 10.398], [4.732, 5.86, 11.961], [3.104, 3.962, 7.135], [0.926, 8.664, 12.078], [5.772, 7.438, 9.758], [0.952, 8.273, 10.54], [7.088, 2.348, 18.719], [1.025, 0.802, 13.18], [4.318, 3.041, 14.563], [7.664, 4.688, 11.1], [4.598, 0.019, 7.657], [3.506, 0.895, 5.356], [0.924, 6.164, 7.03], [7.426, 4.479, 6.412], [9.435, 8.549, 8.729], [1.237, 7.481, 13.11], [8.16, 0.377, 12.703], [1.912, 10.171, 6.96], [0.801, 6.593, 8.599], [9.848, 1.529, 6.363], [10.038, 6.3, 15.089], [5.834, 7.725, 15.751], [3.828, 8.836, 5.795], [7.177, 3.258, 13.259], [4.62, 3.964, 6.468], [3.258, 5.858, 12.65], [4.849, 6.474, 8.873], [10.408, 7.508, 9.539], [3.237, 8.404, 8.313], [5.918, 5.505, 13.031], [5.578, 8.717, 17.012], [6.912, 10.587, 14.856], [3.867, 1.661, 13.93], [7.57, 10.186, 7.612], [7.484, 7.573, 15.548], [2.565, 8.672, 6.839], [10.517, 1.211, 11.95], [9.697, 3.078, 6.77], [7.277, 4.705, 12.649], [5.218, 7.251, 11.311], [5.404, 10.259, 14.36], [2.15, 1.126, 6.239], [9.974, 0.565, 7.676], [9.91, 5.659, 6.646], [6.497, 2.114, 6.999], [4.738, 4.924, 9.232], [7.138, 0.727, 6.429], [9.293, 10.656, 11.593], [8.919, 4.444, 7.118], [8.658, 4.427, 8.736], [4.135, 9.626, 8.942], [8.265, 5.552, 9.872], [5.644, 8.939, 9.328], [1.922, 6.081, 13.525], [6.092, 4.233, 8.614], [1.71, 9.903, 12.752], [2.488, 2.455, 7.134], [8.942, 10.105, 8.494], [6.124, 3.7, 7.071], [1.508, 7.546, 6.356], [8.492, 1.073, 5.584], [7.248, 6.774, 9.576], [8.866, 0.149, 10.063], [9.817, 9.153, 12.253], [3.309, 4.565, 8.6], [6.03, 0.002, 5.483], [0.724, 1.404, 5.506], [4.702, 4.696, 10.84], [3.774, 3.448, 22.759], [5.524, 4.564, 23.04], [0.277, 5.974, 22.558], [5.517, 5.935, 24.509], [3.792, 7.556, 18.805], [7.302, 1.042, 20.584], [7.325, 6.277, 20.454], [7.277, 1.981, 24.15], [7.274, 0.725, 22.568], [0.35, 2.206, 18.581], [2.023, 0.685, 24.522], [5.444, 3.66, 19.458], [7.271, 8.698, 22.751], [5.543, 7.285, 20.554], [2.076, 10.122, 20.806], [4.087, 0.475, 15.224], [3.632, 1.075, 17.166], [3.821, 0.888, 20.5], [0.305, 6.12, 20.396], [2.041, 3.463, 18.987], [3.762, 5.975, 22.558], [9.109, 6.965, 16.734], [9.027, 4.563, 23.043], [9.02, 5.938, 24.51], [3.972, 10.215, 18.807], [5.318, 4.834, 21.0], [9.029, 0.686, 24.52], [5.524, 0.686, 24.523], [5.521, 9.816, 23.05], [3.672, 6.223, 20.381], [3.771, 0.724, 22.566], [5.314, 8.636, 14.429], [0.276, 3.448, 22.761], [3.767, 7.226, 24.144], [2.024, 4.566, 23.047], [0.277, 1.05, 20.392], [0.276, 0.726, 22.562], [0.27, 8.7, 22.754], [5.528, 3.128, 24.57], [2.016, 8.379, 24.573], [9.062, 4.882, 20.815], [9.112, 7.4, 20.744], [5.62, 10.059, 20.783], [3.775, 1.979, 24.15], [8.737, 5.229, 17.261], [10.363, 7.485, 18.476], [1.9, 7.318, 20.494], [2.027, 3.128, 24.577], [5.522, 8.376, 24.572], [10.536, 10.149, 18.927], [7.004, 4.852, 19.115], [7.269, 7.229, 24.139], [3.807, 4.783, 18.796], [7.267, 5.974, 22.554], [5.436, 8.662, 18.996], [9.022, 9.816, 23.046], [0.276, 1.977, 24.15], [0.572, 4.841, 18.846], [2.074, 10.388, 17.087], [9.032, 8.798, 19.335], [7.278, 3.449, 22.756], [9.017, 8.378, 24.571], [8.875, 10.067, 20.923], [2.088, 4.792, 20.872], [2.02, 9.816, 23.047], [3.77, 8.699, 22.76], [5.602, 2.152, 20.85], [3.991, 2.218, 18.937], [2.021, 5.936, 24.52], [9.025, 3.129, 24.577], [9.014, 2.08, 20.531], [0.27, 7.23, 24.144], [5.785, 1.204, 17.016], [2.036, 2.118, 20.526], [5.171, 6.296, 15.921], [9.075, 3.765, 18.806], [2.297, 1.749, 13.528], [8.328, 1.535, 16.744], [9.516, 9.156, 16.324], [10.487, 0.703, 14.487], [2.274, 5.857, 15.061], [9.653, 3.729, 14.766], [7.139, 1.209, 17.642], [7.406, 7.736, 18.809], [8.592, 5.514, 13.33], [10.575, 0.568, 16.781], [2.623, 2.834, 17.005], [9.849, 5.082, 14.139], [3.78, 4.675, 15.888], [8.575, 9.156, 14.303], [7.422, 10.48, 18.592], [0.618, 5.042, 13.23], [2.003, 8.868, 18.866], [8.291, 1.92, 14.28]]}, "notes_on_the_results": {"known_limit": "Where our DFT code holds a lanthanide's 4f shell in the core, it uses pslibrary's PAW files with an added f projector. That projector was set by agreement with VASP, so a repeat in VASP isn't wholly independent. "}, "run_times": ["melt and quench of 2 cells with the learned potential PET-MAD, 64 runs (166 atoms): 2,420 to 5,360 s each on 4 vCPUs (AMD EPYC, Intel Xeon).", "r²SCAN relaxation in our DFT code, 128 runs (166 atoms): 146 to 1,028 s each on 16 vCPUs (AMD EPYC, Intel Xeon).", "HSE06 single point in our DFT code, 4 runs (166 atoms): 544 to 955 s each on 16 vCPUs (AMD EPYC, Intel Xeon)."]}